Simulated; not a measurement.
{"formula": "CaNbWO6", "space_group": "Pc", "property": "band gap and magnetic moments under pressure", "method": {"name": "r²SCAN+U (U = 3 eV on W), from cells of slightly less and more volume with the shape and atoms relaxed, at 0 K", "program": "dft", "known_error": "In our tests of r²SCAN on nine mostly stiff crystals without moments, the gap's dE/d ln V was on average 1.0 eV from the measured one and its dE/dP 7 meV per GPa, though a soft crystal's error per GPa can be many times that, and those tests say nothing of a magnet's slopes."}, "notes": ["The slopes leave out spin–orbit coupling, which can change them.", "The remaining notes are on the crystal's structure and ground state.", "The gap in r²SCAN+U may be too narrow, but a U on Mo or W can also open a gap in a crystal that is really a metal.", "The magnetic orders were compared without spin–orbit coupling, which is strong on W, and can change which is lowest.", "r²SCAN+U can choose the wrong magnetic order, or give one to a crystal that really has none.", "A U can give moments to a compound with one d electron that really has none, as it does the metal SrVO₃, and VO₂, whose ions really pair.", "With a U, an order of the d orbitals can distort a crystal far more than it really does."], "caution": "Some of these results are doubtful; see the notes after them.", "structure": {"cell": {"a": 4.866, "b": 4.89, "c": 10.587, "beta": 115.78}, "sites": [["Ca", "2a", 0, 0.248, 0], ["Nb", "2a", 0.3112, 0.2343, 0.3287], ["W", "2a", 0.6708, 0.2702, 0.6697], ["O", "2a", 0.0215, 0.4701, 0.812], ["O", "2a", 0.3228, 0.0798, 0.4997], ["O", "2a", 0.4066, 0.4467, 0.1923], ["O", "2a", 0.5977, 0.0579, 0.8026], ["O", "2a", 0.691, 0.4154, 0.5085], ["O", "2a", 0.9877, 0.0305, 0.1923]], "relaxed_in": "r²SCAN+U (U = 3 eV on W)", "starting_structure": "a calculated one from the Alexandria database"}, "values": {"gap_slope_with_pressure_meV_per_GPa": null, "gap_slope_with_log_volume_eV": null, "least_direct_gap_slope_with_log_volume_eV": null, "log_moment_slope_with_log_volume": 0.48, "hydrostatic_bulk_modulus_GPa": 159}, "ground_state": {"method": "r²SCAN+U", "program": "dft", "energy_above_hull_meV_per_atom": 100, "band_gap_eV": 1.09, "band_gap_with_spin_orbit_eV": 1.05, "magnetic_order": "antiferromagnetic"}, "notes_on_the_results": {"notes": ["With 2% less and more volume (steps of 0.02 in ln V), and the shape and atoms relaxed, in the same magnetic order, the pressure changes by +3.37 and −3.00 GPa, which is a bulk modulus of 159 GPa. Each 1% of volume changes a by 0.41%, b by 0.34% and c by 0.24%, and the angles too.", "The r²SCAN+U gap changes by −74 meV when squeezed and by +92 meV when stretched. Those make no single slope. The squeezed side alone gives a dE/d ln V of 3.69 eV and the stretched side 4.60, and neither counts as a result.", "The least direct gap changes by −63 meV when squeezed and by +76 meV when stretched. Those make no single slope. The squeezed side alone gives a dE/d ln V of 3.16 eV and the stretched side 3.81, and neither counts as a result.", "The integral of the spin density's size, which is 0.12 μB per atom, changes by −0.95% when squeezed and by +0.98% when stretched, so d ln m/d ln V is 0.48.", "The remaining notes are on the crystal's structure and ground state.", "The crystal's relaxation began in space group P4_2nm with 18 atoms in the primitive cell, and didn't keep that symmetry.", "Against the structure on which the magnetic orders were first compared, the lowest one's relaxation strains the crystal by up to 1.6% and shifts atoms by up to 0.12 Å."]}, "run_times": {"this_property": ["r²SCAN+U relaxation in a fixed cell, 9 runs (36 atoms, 90 k-points, spin-polarised): from 4.4 min (5 steps) to 7.2 min (7 steps) on 16 vCPUs (AMD EPYC), summing to 52 min.", "r²SCAN+U single point, 3 runs (18 atoms, 160 k-points, spin-polarised): 32 to 36 s each on 16 vCPUs (AMD EPYC), summing to 1.7 min.", "r²SCAN+U single point with band energies, 3 runs (18 atoms, 160 k-points, spin-polarised): from 49 s to 58 s (both of those: bands at 103 k-points) on 16 vCPUs (AMD EPYC), summing to 2.6 min.", "Together these used 15 vCPU-hours."]}}